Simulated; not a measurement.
{"series": "Defects on C's site in 4H-SiC, at a charge of +4, as scatterers of heat", "what_changes": "the guest", "about": "These values are gathered from the members' own records, and the series may have further members that aren't given here. A pair of members is compared in the methods that have both. The methods disagree on it if two put it in opposite orders, each by more than any stated margin, and it's otherwise too close to tell if one is within that margin. Signs are counted likewise. A percentage is null where the mean size is within the margin. Agreement between methods doesn't show that they're right.", "quantities": [{"quantity": "the thermal resistivity that 1e20 defects per cm³ add at 300 K, in m K/kW", "methods_and_checks": ["Each value is from VASP's force constants in that method, our T-matrix for one defect, and phono3py's Boltzmann equation, with our own sum over the three lowest branches. HSE06 and PBEsol take part of their force constants from r²SCAN, so the three aren't independent. Scattering by free carriers is left out, and for dopants that give them the measured added resistivity is typically four times r²SCAN's. For other impurities r²SCAN's is typically off by a factor of 1.6, either way. Both missed our pass mark of 1.5. Defects nearly always lower the conductivity, so the tally of signs says little here."], "members": [{"member": "Be", "note": "It's at 2a (0, 0, 0.1874). In r²SCAN the guest has moved 1.9 Å off the site of the C that it replaces, so it isn't a plain substitution, and is more like an interstitial beside a vacancy.", "r²SCAN": 3.19, "HSE06": 3.14, "PBEsol": 3.49}, {"member": "Mg", "note": "It's rough in HSE06 and PBEsol, for a reason that its own record gives. It's at 2a (0, 0, 0.1874). In r²SCAN the guest has moved 1.0 Å off the site of the C that it replaces, so it isn't a plain substitution, and is more like an interstitial beside a vacancy.", "HSE06": 5.29, "PBEsol": 5.52}, {"member": "Al", "note": "It's rough in every method, for a reason that its own record gives. It's at 2b (0.3333, 0.6667, 0.4381). In r²SCAN the guest has moved 1.6 Å off the site of the C that it replaces, so it isn't a plain substitution, and is more like an interstitial beside a vacancy.", "r²SCAN": 6.21, "HSE06": 6.54, "PBEsol": 6.71}], "agreement": {"all methods": {"on_each_member's_sign": {"agree": 3, "disagree": 0}, "on_each_pair's_order": {"agree": 3, "disagree": 0}}, "PBEsol against HSE06": {"on_each_member's_sign": {"agree": 3, "disagree": 0}, "on_each_pair's_order": {"agree": 3, "disagree": 0}, "mean_difference": 0.25, "mean_absolute_difference_as_percent_of_the_mean_size": 5.0, "mean_absolute_difference_in_changes_between_members_as_percent_of_their_mean_size": 5.3}, "r²SCAN against HSE06": {"on_each_member's_sign": {"agree": 2, "disagree": 0}, "on_each_pair's_order": {"agree": 1, "disagree": 0}, "mean_difference": -0.14, "mean_absolute_difference_as_percent_of_the_mean_size": 3.9, "mean_absolute_difference_in_changes_between_members_as_percent_of_their_mean_size": 11.2}}}, {"quantity": "the fall in the conductivity, as a mean over directions, at 300 K with 1e20 defects per cm³, in per cent", "methods_and_checks": ["Each value is from VASP's force constants in that method, our T-matrix for one defect, and phono3py's Boltzmann equation, with our own sum over the three lowest branches. HSE06 and PBEsol take part of their force constants from r²SCAN, so the three aren't independent. Scattering by free carriers is left out, and for dopants that give them the measured added resistivity is typically four times r²SCAN's. For other impurities r²SCAN's is typically off by a factor of 1.6, either way. Both missed our pass mark of 1.5. Defects nearly always lower the conductivity, so the tally of signs says little here."], "members": [{"member": "Be", "note": "It's at 2a (0, 0, 0.1874). In r²SCAN the guest has moved 1.9 Å off the site of the C that it replaces, so it isn't a plain substitution, and is more like an interstitial beside a vacancy.", "r²SCAN": 56.8, "HSE06": 58.8, "PBEsol": 59.1}, {"member": "Mg", "note": "It's rough in HSE06 and PBEsol, for a reason that its own record gives. It's at 2a (0, 0, 0.1874). In r²SCAN the guest has moved 1.0 Å off the site of the C that it replaces, so it isn't a plain substitution, and is more like an interstitial beside a vacancy.", "HSE06": 70.6, "PBEsol": 69.6}, {"member": "Al", "note": "It's rough in every method, for a reason that its own record gives. It's at 2b (0.3333, 0.6667, 0.4381). In r²SCAN the guest has moved 1.6 Å off the site of the C that it replaces, so it isn't a plain substitution, and is more like an interstitial beside a vacancy.", "r²SCAN": 71.9, "HSE06": 74.8, "PBEsol": 73.6}], "agreement": {"margin": 1.0, "all methods": {"on_each_member's_sign": {"agree": 3, "disagree": 0}, "on_each_pair's_order": {"agree": 3, "disagree": 0}}, "PBEsol against HSE06": {"on_each_member's_sign": {"agree": 3, "disagree": 0}, "on_each_pair's_order": {"agree": 3, "disagree": 0}, "mean_difference": -0.633, "mean_absolute_difference_as_percent_of_the_mean_size": 1.2, "mean_absolute_difference_in_changes_between_members_as_percent_of_their_mean_size": 9.4}, "r²SCAN against HSE06": {"on_each_member's_sign": {"agree": 2, "disagree": 0}, "on_each_pair's_order": {"agree": 1, "disagree": 0}, "mean_difference": -2.45, "mean_absolute_difference_as_percent_of_the_mean_size": 3.7, "mean_absolute_difference_in_changes_between_members_as_percent_of_their_mean_size": 5.6}}}, {"quantity": "the guest's mean stiffness against being moved alone, as a change in per cent from that of the atom that it replaces", "methods_and_checks": ["Each value is from VASP's force constants in that method, our T-matrix for one defect, and phono3py's Boltzmann equation, with our own sum over the three lowest branches. HSE06 and PBEsol take part of their force constants from r²SCAN, so the three aren't independent. Scattering by free carriers is left out, and for dopants that give them the measured added resistivity is typically four times r²SCAN's. For other impurities r²SCAN's is typically off by a factor of 1.6, either way. Both missed our pass mark of 1.5."], "members": [{"member": "Be", "note": "It's at 2a (0, 0, 0.1874). In r²SCAN the guest has moved 1.9 Å off the site of the C that it replaces, so it isn't a plain substitution, and is more like an interstitial beside a vacancy.", "r²SCAN": -55.0, "HSE06": -54.0, "PBEsol": -53.0}, {"member": "Mg", "note": "It's rough in HSE06 and PBEsol, for a reason that its own record gives. It's at 2a (0, 0, 0.1874). In r²SCAN the guest has moved 1.0 Å off the site of the C that it replaces, so it isn't a plain substitution, and is more like an interstitial beside a vacancy.", "HSE06": -65.0, "PBEsol": -66.0}, {"member": "Al", "note": "It's rough in every method, for a reason that its own record gives. It's at 2b (0.3333, 0.6667, 0.4381). In r²SCAN the guest has moved 1.6 Å off the site of the C that it replaces, so it isn't a plain substitution, and is more like an interstitial beside a vacancy.", "r²SCAN": -23.0, "HSE06": -25.0, "PBEsol": -26.0}], "agreement": {"margin": 2.0, "all methods": {"on_each_member's_sign": {"agree": 3, "disagree": 0}, "on_each_pair's_order": {"agree": 3, "disagree": 0}}, "PBEsol against HSE06": {"on_each_member's_sign": {"agree": 3, "disagree": 0}, "on_each_pair's_order": {"agree": 3, "disagree": 0}, "mean_difference": -0.333, "mean_absolute_difference_as_percent_of_the_mean_size": 2.1, "mean_absolute_difference_in_changes_between_members_as_percent_of_their_mean_size": 5.0}, "r²SCAN against HSE06": {"on_each_member's_sign": {"agree": 2, "disagree": 0}, "on_each_pair's_order": {"agree": 1, "disagree": 0}, "mean_difference": 0.5, "mean_absolute_difference_as_percent_of_the_mean_size": 3.8, "mean_absolute_difference_in_changes_between_members_as_percent_of_their_mean_size": 10.3}}}]}